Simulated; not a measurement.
{"material": "AlN with B on 8.33% of the cation sites and Gd on 8.33% of the cation sites, stress-free", "wanted": "its permittivity, stiffness and piezoelectric constants", "series": ["AlN with 4 B on cation sites and 4 X on cation sites, in a cell of 48 formula units, stress-free: the element X changes", "AlN with n B on cation sites and n Gd on cation sites, in a cell of 48 formula units, stress-free: the number n changes", "AlN with 4 X on cation sites and 4 Gd on cation sites, in a cell of 48 formula units, stress-free: the element X changes"], "method": "Plane-wave PAW DFT in our DFT code, at 0 K, in a neutral periodic cell of 48 formula units, Al40B4Gd4N48, with a smooth cutoff centred at 570 eV (510 in HSE06). Structures were searched with the learned potential PET-MAD, and relaxed on the forces of r²SCAN+rVV10. The cations are in one fixed quasi-random arrangement. The cell's a and c are relaxed, and it keeps its hexagonal shape. The 4f shell of Gd is held in the core. Values in r²SCAN, PBEsol, LDA and HSE06 are each relaxed again in that functional, on its own lattice. Gaps are between the last filled and the first empty level on four k-points that include Γ, after a search for lower electronic states. Optical permittivities and Born charges are by perturbation theory, on k-points that our DFT code refines. The ions' harmonic response, the stiffness and the Berry phases are by finite differences on the k-point (¼, ¼, ¼), and in HSE06 on those four points.", "definitions": "Permittivities are relative and at fixed strain, stiffnesses are at fixed field, and piezoelectric constants are the proper ones. All are those of one domain, with no part from moving walls, hopping defects or a change of phase. Axis 3 is c, from a cation to the anion that it bonds along c, and the tensors are averaged about it. d33f = e33/C33 and e31f = e31 − e33·C13/C33 are a clamped film's, kt² = e33²/(e33² + ε₀·ε33·C33), and the sound speed is the longitudinal one at open circuit. The effective polar frequency is that at which one vibration with all the Born charges' strength would give the ions' part of the permittivity. The shifts are means along axis 3, for a field or a strain along it, and linearity is tested only there. Coordinations are Hoppe's effective ones.", "known_errors": ["Mean errors of r²SCAN+rVV10 against measurements at room temperature, with marks that were set beforehand: undoped wurtzites' stiffness, 5% on 15 values (mark 10%); undoped wurtzites' piezoelectric constants, 17% on 6 values (mark 20%); undoped wurtzites' static permittivity, 8% on 5 values (mark 15%); AlScN's stiffness, 5% on 14 values (mark 10%) and 8% on 6 changes with doping (mark 50%); AlScN's piezoelectric constants e, 10% on 11 values (mark 20%) and 22% on 2 changes with doping (mark 50%); AlScN's piezoelectric constants d, 13% on 7 values (mark 30%); d33 in wurtzite alloys other than AlScN, 57% on 4 values (mark 30%), which misses; their gain in d33, 37% on 6 changes with doping (mark 50%); AlN alloys' coupling, 36% on 7 values (mark 30%) and 65% on 2 changes with doping (mark 50%), which misses; AlN alloys' sound speed, 6% on 5 values (mark 7%) and 20% on 3 changes with doping (mark 50%); AlN alloys' static permittivity, 19% on 8 values (mark 20%); wurtzites' optical permittivity, 12% on 11 values (mark 10%) and 37% on 5 changes with doping (mark 50%), which misses.", "For AlN and its alloys alone, the sizes were off by these amounts: static permittivity −35 to +15% (9 values); constants e −13 to +24% (14 values); constants d −22 to +28% (9 values); coupling −4 to +94% (7 values); stiffness −16 to +14% (19 values); optical permittivity −6 to −3% (3 values).", "Most alloys' measured values are films' or resonators', and laboratories differ by up to about half, so that error may not all be the method's. Strained films, GaN's piezoelectric constants and hosts other than AlN, GaN and ZnO weren't checked against measurements.", "Against denser k-meshes, in three alloys, the semilocal permittivities, stiffnesses and e33 moved by 0.2% at most, and the shears' e by under 2%.", "In 8 polar cells VASP, along our DFT code's patterns of shifts, differed on average by 12.6% in the ions' part of ε33, 1.2% in e33 and 0.3% in C33.", "In 12 nitride alloys, the standard deviation between two or three quasi-random arrangements was 0 to 8% in e33, 1 to 12% in d33f and 0 to 5% in ε33."], "phases": {"wurtzite": {"static_permittivity_33": {"r²SCAN+rVV10": 10.86, "r²SCAN": 10.87, "PBEsol": 11.61, "LDA": 11.34, "HSE06": 10.72}, "static_permittivity_11": {"r²SCAN+rVV10": 9.48, "r²SCAN": 9.5, "PBEsol": 10.14, "LDA": 9.72, "HSE06": 9.28}, "optical_permittivity_33": {"r²SCAN+rVV10": 4.75, "r²SCAN": 4.72, "PBEsol": 5.18, "LDA": 5.12, "HSE06": 4.61}, "optical_permittivity_11": {"r²SCAN+rVV10": 4.66, "r²SCAN": 4.64, "PBEsol": 5.09, "LDA": 5.01, "HSE06": 4.53}, "e33_C_per_m2": {"r²SCAN+rVV10": 1.7, "r²SCAN": 1.64, "PBEsol": 1.79, "LDA": 1.74, "HSE06": 1.73}, "e31_C_per_m2": {"r²SCAN+rVV10": -0.45, "r²SCAN": -0.43, "PBEsol": -0.41, "LDA": -0.57, "HSE06": -0.47}, "e15_C_per_m2": {"r²SCAN+rVV10": -0.33, "r²SCAN": -0.31, "PBEsol": -0.34, "LDA": -0.42, "HSE06": -0.34}, "d33_pm_per_V": {"r²SCAN+rVV10": 7.3, "r²SCAN": 7.0, "PBEsol": 8.5, "LDA": 7.7, "HSE06": 7.6}, "d31_pm_per_V": {"r²SCAN+rVV10": -2.9, "r²SCAN": -2.8, "PBEsol": -3.4, "LDA": -3.2, "HSE06": -3.0}, "d15_pm_per_V": {"r²SCAN+rVV10": -3.3, "r²SCAN": -3.0, "PBEsol": -3.7, "LDA": -4.4, "HSE06": -3.3}, "d33f_pm_per_V": {"r²SCAN+rVV10": 5.18, "r²SCAN": 5.04, "PBEsol": 5.89, "LDA": 5.26, "HSE06": 5.33}, "e31f_C_per_m2": {"r²SCAN+rVV10": -1.07, "r²SCAN": -1.03, "PBEsol": -1.09, "LDA": -1.23, "HSE06": -1.11}, "thickness_coupling_kt2_percent": {"r²SCAN+rVV10": 8.4, "r²SCAN": 7.9, "PBEsol": 9.3, "LDA": 8.3, "HSE06": 8.8}, "C33_GPa": {"r²SCAN+rVV10": 327, "r²SCAN": 326, "PBEsol": 304, "LDA": 330, "HSE06": 324}, "C11_GPa": {"r²SCAN+rVV10": 331, "r²SCAN": 331, "PBEsol": 299, "LDA": 339, "HSE06": 332}, "C12_GPa": {"r²SCAN+rVV10": 129, "r²SCAN": 127, "PBEsol": 115, "LDA": 139, "HSE06": 129}, "C13_GPa": {"r²SCAN+rVV10": 120, "r²SCAN": 117, "PBEsol": 117, "LDA": 125, "HSE06": 121}, "C44_GPa": {"r²SCAN+rVV10": 100, "r²SCAN": 101, "PBEsol": 92, "LDA": 96, "HSE06": 102}, "sound_speed_along_c_km_per_s": {"r²SCAN+rVV10": 9.5, "r²SCAN": 9.48, "PBEsol": 9.23, "LDA": 9.43, "HSE06": 9.48}, "gap_eV": {"r²SCAN+rVV10": 3.82, "r²SCAN": 3.84, "PBEsol": 3.17, "LDA": 3.26, "HSE06": 4.58}, "lattice_constants_A": {"r²SCAN+rVV10": [3.141, 4.959], "r²SCAN": [3.146, 4.966], "PBEsol": [3.147, 4.963], "LDA": [3.113, 4.933], "HSE06": [3.144, 4.952]}, "what_explains_them_in_r²SCAN+rVV10": {"c_over_a": 1.579, "mean_u": 0.3825, "least_and_most_buckling_of_a_column_A": [0.37, 0.83], "volume_per_cation_site_A3": 21.19, "density_g_per_cm3": 3.957, "by_element": {"Al": {"coordination": 4.0, "bond_A": 1.897, "bader_charge_e": 2.49, "born_charge_11_33_e": [2.58, 2.74], "shift_against_N_pm_per_MV_per_cm": 0.25, "shift_against_N_pm_per_percent_of_strain": 0.97}, "B": {"coordination": 3.4, "bond_A": 1.597, "bader_charge_e": 2.2, "born_charge_11_33_e": [2.3, 2.44], "shift_against_N_pm_per_MV_per_cm": 0.19, "shift_against_N_pm_per_percent_of_strain": 0.04}, "Gd": {"coordination": 4.0, "bond_A": 2.205, "bader_charge_e": 1.85, "born_charge_11_33_e": [3.24, 3.23], "shift_against_N_pm_per_MV_per_cm": 0.32, "shift_against_N_pm_per_percent_of_strain": 2.07}, "N": {"coordination": 3.4, "bond_A": 1.843, "bader_charge_e": -2.42, "born_charge_11_33_e": [-2.61, -2.76]}}, "largest_shear_stress_that_the_held_shape_leaves_GPa": 1.0, "effective_polar_frequency_11_33_per_cm": [600, 564], "ions'_part_of_the_permittivity_33": {"linear": 6.11, "between fields of ±1 MV/cm": 6.1}, "with_the_ions_clamped": {"e33_C_per_m2": -0.48, "C33_GPa": 453}, "ions'_part_of_e33_C_per_m2": {"linear": 2.18, "between strains of ±0.5%": 2.18}}}}, "changes": {"from": "AlN, stress-free", "the wurtzite phase's static permittivity along c": {"r²SCAN+rVV10": 1.71, "r²SCAN": 1.7, "PBEsol": 1.82, "LDA": 1.81, "HSE06": 1.57, "methods_agree_on_the_sign": "yes"}, "the wurtzite phase's e33, in C/m²": {"r²SCAN+rVV10": 0.19, "r²SCAN": 0.18, "PBEsol": 0.2, "LDA": 0.1, "HSE06": 0.2, "methods_agree_on_the_sign": "yes"}, "the wurtzite phase's d33 with its plane clamped, in pm/V": {"r²SCAN+rVV10": 1.26, "r²SCAN": 1.23, "PBEsol": 1.41, "LDA": 0.83, "HSE06": 1.31, "methods_agree_on_the_sign": "yes"}, "the wurtzite phase's thickness coupling kt², in %": {"r²SCAN+rVV10": 1.6, "r²SCAN": 1.5, "PBEsol": 1.7, "LDA": 0.4, "HSE06": 1.7, "methods_agree_on_the_sign": "yes"}, "the wurtzite phase's C33, in GPa": {"r²SCAN+rVV10": -57, "r²SCAN": -58, "PBEsol": -50, "LDA": -41, "HSE06": -57, "methods_agree_on_the_sign": "yes"}}, "r²SCAN+rVV10_structure_of_the_wurtzite_phase": {"cell_A": [[9.424, 0.0, 0.0], [0.0, 10.882, 0.0], [0.0, 0.0, 9.919]], "fractional_positions": {"Al": "0.9964 0.0024 0.0012; 0.1655 0.2460 0.0025; 0.0005 0.1601 0.2521; 0.1735 0.4095 0.2399; 0.0030 0.9998 0.5007; 0.1671 0.2461 0.4967; 0.0056 0.1642 0.7496; 0.1482 0.4173 0.7611; 0.0034 0.5073 0.9987; 0.1550 0.7642 0.9967; 0.0026 0.6801 0.2507; 0.1698 0.9268 0.2557; 0.0038 0.5026 0.5044; 0.1766 0.7593 0.5102; 0.9985 0.6697 0.7528; 0.1748 0.9210 0.7456; 0.3369 0.0050 0.9985; 0.5013 0.2385 0.9970; 0.3328 0.1634 0.2540; 0.4970 0.3994 0.2364; 0.5104 0.2432 0.4949; 0.3355 0.1743 0.7440; 0.3326 0.4899 0.9577; 0.4984 0.7644 0.9736; 0.4933 0.9280 0.2432; 0.4946 0.7663 0.5223; 0.5049 0.9285 0.7479; 0.8341 0.2391 0.9943; 0.6685 0.1556 0.2416; 0.6660 0.0005 0.4967; 0.8358 0.2462 0.5071; 0.6720 0.1617 0.7551; 0.8330 0.4122 0.7524; 0.6613 0.4992 0.9821; 0.8266 0.7562 0.9937; 0.8345 0.9204 0.2408; 0.6694 0.4912 0.5138; 0.8363 0.7527 0.5111; 0.6590 0.6696 0.7426; 0.8301 0.9217 0.7546", "B": "0.3365 0.0067 0.5058; 0.5467 0.3861 0.7679; 0.2816 0.6591 0.7874; 0.6645 0.0016 0.0012", "Gd": "0.3223 0.6551 0.2285; 0.3498 0.5010 0.5376; 0.8359 0.4146 0.2428; 0.6541 0.6720 0.2548", "N": "0.0023 0.0008 0.1931; 0.1638 0.2423 0.1950; 0.9995 0.1649 0.4439; 0.1601 0.4112 0.4342; 0.0017 0.9979 0.6915; 0.1684 0.2566 0.6880; 0.0028 0.1641 0.9381; 0.1528 0.4075 0.9448; 0.0307 0.5204 0.1860; 0.1462 0.7742 0.1834; 0.0060 0.6734 0.4473; 0.1862 0.9307 0.4533; 0.9907 0.5040 0.6957; 0.1776 0.7459 0.7074; 0.9949 0.6729 0.9395; 0.1679 0.9265 0.9352; 0.3289 0.0065 0.1873; 0.5015 0.2347 0.1876; 0.3378 0.1521 0.4504; 0.5248 0.4027 0.4256; 0.3381 0.0089 0.6710; 0.5098 0.2661 0.6942; 0.3317 0.1682 0.9345; 0.5115 0.3990 0.9121; 0.3380 0.4610 0.1556; 0.4892 0.7776 0.1618; 0.3400 0.6852 0.4519; 0.4865 0.9316 0.4436; 0.2971 0.5296 0.7555; 0.5028 0.7648 0.7073; 0.3204 0.6789 0.9368; 0.5171 0.9386 0.9394; 0.6655 0.9964 0.1702; 0.8358 0.2243 0.1810; 0.6747 0.1629 0.4360; 0.8375 0.4161 0.4694; 0.6707 0.0052 0.6845; 0.8360 0.2458 0.6989; 0.6672 0.1471 0.9455; 0.8348 0.4138 0.9467; 0.6399 0.4905 0.1640; 0.8455 0.7589 0.1820; 0.6638 0.6639 0.4867; 0.8325 0.9149 0.4368; 0.6452 0.4802 0.7052; 0.8363 0.7550 0.6998; 0.6636 0.6675 0.9358; 0.8143 0.9291 0.9470"}}, "run_times": ["one phase's search with PET-MAD, and its r²SCAN+rVV10 relaxations in our DFT code, 2 runs (96 atoms): 279 to 309 s each on 8 vCPUs (Intel Xeon).", "r²SCAN+rVV10 relaxations and responses to fields and strains, for 1 phase, in our DFT code (96 atoms): 531 s on 16 vCPUs (AMD EPYC).", "the phases relaxed again in r²SCAN, in our DFT code, with steps from PET-MAD (96 atoms): 64 s on 8 vCPUs (Intel Xeon).", "r²SCAN relaxations and responses to fields and strains, for 1 phase, in our DFT code (96 atoms): 742 s on 16 vCPUs (Intel Xeon).", "the phases relaxed again in PBEsol, in our DFT code, with steps from PET-MAD (96 atoms): 65 s on 8 vCPUs (Intel Xeon).", "PBEsol relaxations and responses to fields and strains, for 1 phase, in our DFT code (96 atoms): 349 s on 16 vCPUs (AMD EPYC).", "the phases relaxed again in LDA, in our DFT code, with steps from PET-MAD (96 atoms): 89 s on 8 vCPUs (Intel Xeon).", "LDA relaxations and responses to fields and strains, for 1 phase, in our DFT code (96 atoms): 277 s on 16 vCPUs (AMD EPYC).", "HSE06 relaxations and responses to fields and strains, for 1 phase, in our DFT code (96 atoms): 12,531 s on 16 vCPUs (Intel Xeon)."]}